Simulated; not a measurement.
{"formula": "SrBi2O6", "space_group": "P-31m", "property": "barrier to an ion's migration", "of": {"ion": "Sr", "charge": 2, "mechanism": "interstitial", "path": "the easiest"}, "method": {"name": "r²SCAN in a supercell, on paths from nudged elastic bands in the learned potential PET-MAD", "program": "The DFT code, with UPET 0.3.1 and ASE 3.30 for the paths", "known_error": "For insulators' own interstitials we have compared only four barriers with measurements, and plain r²SCAN was 0.2 to 0.4 eV too low for F in three fluorites, and 0.06 for Ag in AgBr; the highest of those barriers is about 1.0 eV."}, "notes": ["The barrier is the least energy, above the lowest form of one isolated interstitial, at which the hops that were found join into an endless path. The energy to make the interstitial, its binding to other defects, and zero-point motion are left out.", "The supercell has 54 atoms and repeats every 9.6 Å, with the crystal's lattice held. The interstitial is made by adding Sr²⁺, against a uniform background charge, so no polaron goes with it.", "The potential's own figures, the hops' lengths and the size corrections come from structures that the learned potential PET-MAD relaxed and DFT didn't. The potential was trained on r²SCAN, and has no notion of charge.", "Each energy has its own size correction, for the strain between the defect and its periodic copies, which the potential finds in a cell of 324 atoms. By a sum over point charges, the charge's interaction with its copies makes the barrier too high by about 0.9 eV divided by the static permittivity, which wasn't calculated.", "The search follows a limited number of forms and hops, and can miss a lower path.", "Fixed settings of the search for hops, unless a run says otherwise: BFGS relaxes the defect's forms to 0.015 eV/Å or for 150 steps, whichever comes first. Each hop is first relaxed halfway along, in up to 5 of the roomiest ways past the atoms in between. Only hops that may bear on a barrier, and a few more, get a band, by one of those ways. Another way gets one only if its middle lies below that band's top, so a lower way can be missed. A band starts with 5 to 9 images between its ends, and has springs of 1 eV/Å² and the improved tangent. FIRE moves it to 0.3 eV/Å or for 25 steps, and then, with its top image climbing and looser limits for the others, to 0.04 eV/Å or for 80 steps. A band that passes a resting place is split there. A top image that hasn't settled is then moved on its own, by BFGS. A hop is given up if its ends relax to other places, if over 0.12 eV/Å is left on its top image, or if an atom jumps over 2.2 Å between images. In a larger cell BFGS relaxes each form and saddle to 0.01 eV/Å or for 110 steps, with a saddle kept from moving along its unstable mode, or along its band if none is found. It counts as lost there if its fastest atom's distance to one of its 4 nearest neighbours changes by over 0.3 Å. Any band still running 120 minutes into the search is stopped, and so is any relaxation at 180 minutes.", "Fixed settings of the denser bands in PET-MAD: up to 12 hops that still have no saddle, and may decide the easiest path or the barrier that was asked for, get such bands from two starts, and keep the lower. Those have 7 to 35 images between their ends, whatever number the run has set, and springs of 5 eV/Å². FIRE moves them whole for up to 250 steps, and only then do their top images climb, by BFGS. They are given up 220 minutes into the search, and in this potential the search's other two limits on time are 180 minutes longer than usual.", "Fixed settings of DFT's correction of a hop: it takes up to 10 quasi-Newton steps, which start from the potential's force constants and move no atom over 0.2 Å. They end once the next is predicted to change the energy by under 0.02 eV, or 0.06 after the last that is allowed, and that change is added. A saddle whose first forces reach 0.15 eV/Å (rms) is also tested by a step off it, if any step is left.", "The values leave out spin–orbit coupling.", "The remaining notes are on the crystal's structure and ground state.", "The gap in r²SCAN is typically 20 to 30% too narrow, by our tests."], "caution": "The crystal's structure or ground state is in some doubt; see the notes after the results.", "structure": {"cell": {"a": 5.571, "c": 5.369}, "sites": [["Sr", "1a", 0, 0, 0], ["Bi", "2d", "1/3", "2/3", 0.5], ["O", "6k", 0.3706, 0, 0.2831]], "relaxed_in": "r²SCAN", "starting_structure": "a measured one from the Crystallography Open Database"}, "values": {"barrier_eV": 1.04, "path_crosses_the_crystal": "in the ab plane", "hops_calculated_in_DFT": [{"between": "two like interstitial sites", "atoms_move_by_Å": [3.21, 3.21], "saddle_above_the_lowest_form_eV": 1.04}, {"between": "two like interstitial sites", "length_Å": 3.21, "direction": "along ⟨1 −1 0⟩", "saddle_above_the_lowest_form_eV": 1.15}], "neighbours_of_the_ion_that_moves_farthest": {"at_the_limiting_saddle": "4 O at 2.25 to 2.55 Å, 2 more O at 2.69 Å and 1 Sr at 3.07 Å", "nearest_other_atom_there": "Bi at 3.46 Å", "nearest_O_there_had_they_not_moved": "1.85 to 2.78 Å"}, "size_correction_in_the_barrier_eV": -0.2, "by_the_learned_potential_alone": {"barrier_eV": 1.04, "energies_along_the_limiting_hop_without_size_correction_eV": [0.0, 0.22, 0.68, 1.1, 1.24, 1.06, 0.64, 0.22, 0.0], "limiting_hop_bows_by_Å": 0.0}}, "ground_state": {"method": "r²SCAN", "program": "dft", "energy_above_hull_meV_per_atom": 21, "magnetic_order": "none"}, "notes_on_the_results": {"notes": ["As the potential relaxes it, without DFT, the interstitial is at (0.33, 0.67, 0.00), with 6 O at 2.42 Å and 2 Bi at 3.13 Å.", "On the potential's interstitial and saddle, r²SCAN found forces of 0.14 eV/Å (rms). Relaxing them in r²SCAN moved atoms by up to 0.10 Å. That took 1 step for the interstitial and 1 step for the saddle.", "Of 7 candidate hops, the potential has a finished band for each. With no correction for the cell's size, it has the limiting hop's top at 1.24 eV. The lowest hops that this calculation left to the potential are one of 5.37 Å along c, with its top at 2.74 eV by a path that bows 3.2 Å; one in which 2 atoms move together, by 6.26 and 3.21 Å, at 2.75 eV; one of 6.26 Å, at 2.75 eV by a path that bows 2.8 Å.", "Joining hops into one network in all three directions takes 2.67 eV without a size correction, by a calculation that rests partly on structures which only the potential relaxed. The search tries no hop longer than 6.3 Å, and the 2.67 eV hop is nearly that long, so it may have missed a lower path. As the potential relaxes it, the path of the 2.67 eV hop bows 2.8 Å, so there may be other ways between its ends, which weren't followed.", "In the supercell the potential has 1.24 eV for the saddle that limits its own easiest path, and on the same structures, with no atom moved, a second potential, PET-OMat, has 1.43 eV.", "The remaining notes are on the crystal's structure and ground state.", "Learned potentials relaxed some other structures of this formula and put them higher, and DFT didn't calculate them, so one may still be lower."]}, "run_times": {"this_property": ["The learned potential PET-MAD, relaxations and nudged elastic bands for an interstitial's hops, then single points of the smaller cell in PET-OMat (55 atoms, at least 7 paths, minima and saddles relaxed again with 325 atoms): 48 min on 16 vCPUs (AMD EPYC).", "The learned potential PET-MAD, finite-difference Hessian to precondition DFT's steps, 3 runs (55 atoms): 33 to 47 s each on 4 vCPUs, summing to 2.0 min.", "r²SCAN single point, 4 runs (55 atoms, 1 k-point, charged cell): 17 to 19 s each on 4 vCPUs (AMD EPYC), summing to 73 s.", "r²SCAN single point, 2 runs (55 atoms, 1 k-point, charged cell): 15 to 16 s each on 4 vCPUs (AMD EPYC).", "Together these used 13 vCPU-hours."]}}